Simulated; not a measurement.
{"property": "core-level binding energies and their shifts (XPS)", "surface": "AlN(0001), with OH on three in four of the top Al atoms and H₂O on the rest", "species": "SiCl4 (silicon tetrachloride), adsorbed whole. Its Si is bonded to 1 O of the surface. It accepts 5 hydrogen bonds. Within the slab 1 O–H bond opened and 1 O–H bond formed.", "structure_from": "r²SCAN+rVV10 in our DFT code relaxed it, after a search with a learned potential. It's the lowest structure found in which the adsorbate stays whole, and its reactions, which may lead lower, weren't searched for. In that functional it lies at -0.69 eV from the clean slab and the free adsorbate.", "series": ["Core levels after adsorption of the chlorosilanes on AlN(0001), with OH on three in four of the top Al atoms and H₂O on the rest, changing the number of Cl", "Core levels after adsorption of the compounds MCl4 on AlN(0001), with OH on three in four of the top Al atoms and H₂O on the rest, changing the central atom M", "Core levels after adsorption of SiCl4 on hydroxylated (0001) faces of semiconductors, changing the compound", "Core levels after adsorption of SiCl4 on AlN(0001), changing how the surface is ended"], "slab": "The slab was cut from the bulk crystal, with 4 bilayers, and H on three in four of the back's N atoms, which fills its bands. The lowest 2 bilayers and those H are held. The top's arrangement is the lowest in DFT of several that annealing with the learned potential PET-MAD-S proposed. Here its cell has 48 N, 48 Al, 24 H, 12 O, Si and 4 Cl in all, on 1.00 nm², which makes 1.00 of the added species per nm². The slab is undoped, so the field of the crystal's spontaneous polarisation isn't screened by carriers. Its lowest empty level lies at its back, which narrows its gap and can take an adsorbate's electron. The clean face is metastable, as a rearranged form of a slab of 132 atoms lies about 2.1 eV lower in r²SCAN+rVV10.", "definition": "A binding energy is the energy that takes one electron out of that atom's core shell, with the other electrons relaxed and the nuclei held, as in the main line of an X-ray photoelectron spectrum (XPS). It counts from the clean face's vacuum level, with the substrate's own lines held where they are on the clean face, as spectra are aligned in practice. A measured spectrum counts from the sample's Fermi level, and so lies several eV lower, so it's the distances between the lines here, the substrate's included, that compare with one. A shift is this line less the other, so that a positive one is a higher binding energy. Its initial-state part is the change in the depth of the shell's Kohn–Sham level without a hole, and its final-state part is the rest, which is negative where the hole is better screened. Satellites, multiplets and vibrations are left out.", "method": "Plane-wave PAW DFT in VASP 6.6.1, in r²SCAN, HSE06 and PBEsol, all on that one structure, with a cutoff of 450 eV, real-space projectors, Gaussian smearing of 0.05 eV, the Γ point, and the Coulomb kernel cut off across the vacuum. The PAW files are N_GW, Al_GW, H, O, Si_GW and Cl_GW. Each energy is the difference of two self-consistent total energies, with and without the hole (ΔSCF). The hole is spherical and has no spin, and the rest of the core is frozen. The runs have no spin. The electron leaves the slab. Our own classical correction turns the thin slab, with a hole in every cell, into a thick solid with one hole. It treats the hole as a charge in a layered dielectric (after Komsa and Pasquarello, Phys. Rev. Lett. 110, 095505, 2013), whose permittivity is the slab's own answer to a field in r²SCAN. With a hole the bands' fillings are held, with few or no empty bands, so VASP's warnings of too few bands and of their order are expected. The energy is minimised until a step gains under 3 meV, or for at most 16 steps (twice, if those still gain over 30), in PBEsol from the ground state's orbitals, and then in each other functional from the last one's. That aims at the state which grows out of the ground state, though where the hole pulls an empty level down, electrons can drift into it. Charges are Bader's, from critic2, and count the hole's own. They're only a rough guide to a shift, since a hole makes its atom's basin swell, and the border between two atoms of one element moves easily. So a species' gain of Bader electrons overstates what the hole draws from the slab, most of all where its atom is bonded to the surface. A bond here is a distance within about 0.4 Å of the sum of two covalent radii.", "scale": "The calculation gives only differences, so each functional is made to match one measured line of each element, which no shift depends on: Si 2p3/2 at 107.1 eV in SiH4 gas (our estimate from the 107.3 eV that Ozaki et al., 2016 give for Si 2p, which we take for the doublet's centre); Cl 2p3/2 at 207.39 eV in HCl gas (as given by Beach, 1985); O 1s at 539.9 eV in H2O gas (as given by Ozaki et al., 2016); Al 2p3/2 at 72.7 eV from the Fermi level in aluminium (as given by Preobrajenski et al., 2021), with HSE06 made to match r²SCAN on AlCl3 gas instead; N 1s at 405.52 eV in NH3 gas (as given by Jana and Herbert, 2023). ", "known_errors": "Our lab check was on OH, water and small molecules on oxides, half of them on TiO₂. r²SCAN missed 14 measured shifts between two lines of one element in one sample by 0.30 eV on average, or 11% of their mean size (HSE06 by 0.31 eV and PBEsol by 0.29 eV), and by 1.1 at most, and had the right sign in 14 of the 14 of 0.2 eV or more. It missed 4 distances between lines of unlike elements by 0.34 eV on average, or 0.16% (HSE06 by 0.26 eV and PBEsol by 0.53 eV), and by 0.5 at most. That met our own marks. It had no case like this one, with such a species on this sort of substrate, so these values' errors may be larger. The scale of Al is set in a metallic crystal, and carries over to other materials less well. On such scales r²SCAN's binding energies of gases were off from measurements by -0.1 to +0.1 eV for Sn, -1.2 to -0.3 eV for Ti, -1.1 to -0.3 eV for Cr, +0.3 to +0.4 eV for Fe and +0.2 to +0.9 eV for Co (at most 0.3%), and no other element was tested. A distance between such a line and another element's has that error too, and shifts between like compounds should be surer. On the molecules by which we chose the PAW files, r²SCAN's shifts differed on average from those of all-electron PySCF, whose whole core relaxes, by 0.18 eV for Si (7%; 6 molecules; 0.11 eV in the final-state part alone), 0.09 eV for Cl (3%; 7 molecules; 0.03 eV in the final-state part alone), 0.03 eV for O (2%; 8 molecules; 0.05 eV in the final-state part alone), 0.15 eV for Al (6%; 6 molecules; 0.09 eV in the final-state part alone) and 0.04 eV for N (1%; 8 molecules; 0.02 eV in the final-state part alone). In tests on a few insulators and semiconductors, a line moved by 0.03 eV on average and 0.16 at most with the holes twice as far apart, at the same coverage (21 holes, in PBEsol); by 0.03 eV on average and 0.10 at most with a thicker slab (9 holes, in PBEsol); by 0.01 eV on average and 0.08 at most with a finer k-mesh (15 holes, in PBEsol); by 0.03 eV on average and 0.13 at most with a cutoff of 600 eV and exact projectors (9 holes, in r²SCAN). Between our thin slabs of one compound, the distance of the substrate's own lines from each other varies by up to about 0.4 eV (0.7 in SrTiO₃). No shift of a surface species from a free molecule was checked against measurements, and such a one also has the error of the face's vacuum level. The lines are for this coverage, and include the field of the species in the other cells. In three PBEsol tests outside metals, a quarter of the coverage moved a line by 0.14 to 0.37 eV, or 14 to 27% of the species' change to the vacuum level. A line also depends on its structure: bonds 0.02 Å shorter moved one molecule's Hf 4f by 0.22 eV.", "doubts_on_the_structure": ["It counts as whole, but has 1 Si–Cl bond stretched by over 18%, and so has gone part of the way to a reaction."], "substrate": {"about": "Its own lines are of a hole on one atom near the clean slab's middle, which is only 5 Å under its outermost atoms, moved by their initial-state shifts to the mean of that element's atoms there.", "doubt": "This polar slab has a field of its own, which tilted the inner levels by about 0.38 eV a bilayer in a PBEsol test of one ending. That lowers the top's lines against the substrate's own by roughly 0.55 eV, which isn't taken out, and can be most of a shift.", "binding_energy_eV": {"Al 2p3/2": {"r²SCAN": 78.52, "HSE06": 78.49, "PBEsol": 78.33}, "N 1s": {"r²SCAN": 401.79, "HSE06": 401.89, "PBEsol": 401.9}}, "standard_deviation_of_those_atoms'_levels_in_r²SCAN_eV": {"Al": 0.2, "N": 0.04}, "electronic_permittivity_in_the_slab's_middle_in_r²SCAN": 4.3, "change_of_the_vacuum_level_from_the_clean_face's_in_r²SCAN_eV": 1.1}, "lines": [{"line": "Si 2p3/2", "atom": "Si1", "which_is": "Si in SiCl4, bonded to 4 Cl, and to O of the surface", "atoms_like_it_with_itself": 1, "bond_lengths_ang": {"Cl": [2.09, 2.1, 2.24, 2.39], "surface O": [1.61]}, "height_over_the_clean_face's_outermost_heavy_atom_ang": 1.8, "binding_energy_eV": {"r²SCAN": 108.0, "HSE06": 108.09, "PBEsol": 107.76}, "shifts": [{"from": "free SiCl4's Si bonded to 4 Cl", "eV": {"r²SCAN": -2.2, "HSE06": -2.19, "PBEsol": -2.23}, "initial-state_part_in_r²SCAN_eV": -1.06, "final-state_part_in_r²SCAN_eV": -1.14}], "in_r²SCAN": {"bader_charge_without_and_with_the_hole_e": [2.94, 2.39], "species'_gain_of_bader_electrons_with_the_hole": 0.28, "correction_for_the_hole's_images_already_included_eV": 3.7}}, {"line": "Cl 2p3/2", "atom": "Cl2", "which_is": "Cl in SiCl4, bonded to Si", "atoms_like_it_with_itself": 2, "bond_lengths_ang": {"Si": [2.39]}, "hydrogen_bonds": ["accepted from O, 2.05 Å from the H", "accepted from O, 1.89 Å from the H"], "height_over_the_clean_face's_outermost_heavy_atom_ang": 2.1, "binding_energy_eV": {"r²SCAN": 203.32, "HSE06": 203.28, "PBEsol": 203.38}, "shifts": [{"from": "free SiCl4's Cl bonded to Si", "eV": {"r²SCAN": -3.4, "HSE06": -3.44, "PBEsol": -3.31}, "initial-state_part_in_r²SCAN_eV": -2.0, "final-state_part_in_r²SCAN_eV": -1.4}], "in_r²SCAN": {"bader_charge_without_and_with_the_hole_e": [-0.7, 0.02], "species'_gain_of_bader_electrons_with_the_hole": 0.17, "range_of_the_like_atoms'_initial-state_shifts_from_this_one_eV": [0.0, 0.12], "correction_for_the_hole's_images_already_included_eV": 3.72}}, {"line": "Cl 2p3/2", "atom": "Cl3", "which_is": "Cl in SiCl4, bonded to Si", "atoms_like_it_with_itself": 2, "bond_lengths_ang": {"Si": [2.1]}, "hydrogen_bonds": ["accepted from O, 2.22 Å from the H"], "height_over_the_clean_face's_outermost_heavy_atom_ang": 2.7, "binding_energy_eV": {"r²SCAN": 204.2, "HSE06": 204.19, "PBEsol": 204.2}, "shifts": [{"from": "free SiCl4's Cl bonded to Si", "eV": {"r²SCAN": -2.51, "HSE06": -2.53, "PBEsol": -2.5}, "initial-state_part_in_r²SCAN_eV": -1.32, "final-state_part_in_r²SCAN_eV": -1.19}], "in_r²SCAN": {"bader_charge_without_and_with_the_hole_e": [-0.73, 0.01], "species'_gain_of_bader_electrons_with_the_hole": 0.14, "correction_for_the_hole's_images_already_included_eV": 3.79}}, {"line": "O 1s", "atom": "O4", "which_is": "surface O bonded to Al, and to Si of the species", "atoms_like_it_with_itself": 1, "bond_lengths_ang": {"Al": [1.77], "species Si": [1.61]}, "height_over_the_clean_face's_outermost_heavy_atom_ang": 0.1, "binding_energy_eV": {"r²SCAN": 535.95, "HSE06": 535.88, "PBEsol": 535.94}, "in_r²SCAN": {"bader_charge_without_and_with_the_hole_e": [-1.62, -0.92], "correction_for_the_hole's_images_already_included_eV": 3.5}}, {"line": "O 1s", "atom": "O5", "which_is": "surface O bonded to 2 H and Al", "atoms_like_it_with_itself": 1, "bond_lengths_ang": {"H": [1.0, 1.03], "Al": [1.81]}, "hydrogen_bonds": ["donated to Cl, 1.89 Å from the H", "donated to O, 1.52 Å from the H"], "height_over_the_clean_face's_outermost_heavy_atom_ang": 0.0, "binding_energy_eV": {"r²SCAN": 537.9, "HSE06": 537.87, "PBEsol": 537.76}, "in_r²SCAN": {"bader_charge_without_and_with_the_hole_e": [-1.45, -0.9], "correction_for_the_hole's_images_already_included_eV": 3.41}}], "agreement_of_the_functionals": {"shifts_whose_sign_they_agree_on": 3, "shifts_whose_sign_they_disagree_on": 0, "their_mean_span": "0.07 eV, or 2% of the shifts' mean size"}, "clean_face's_top_atoms'_binding_energies_in_r²SCAN_eV": ["O bonded to H and Al, 0.0 Å deep: 536.32", "O bonded to 2 H and Al, 0.0 Å deep: 538.47"], "structure": {"about": "In Å, with z along the outward normal. The atoms with lines are numbered, and the rest of the species and the slab's nearest atoms follow.", "cell_ang": [[10.752, 0.0, 0.0], [-5.376, 9.311, 0.0], [0.0, 0.0, 24.0]], "atoms": ["Si1 0.00 0.00 0.00", "Cl2 1.17 -2.05 0.36", "Cl3 1.68 0.87 0.92", "O4 0.02 -0.08 -1.61", "O5 3.08 -1.76 -1.79", "Cl -1.09 1.93 0.35", "Cl -1.58 -0.97 0.96", "H 2.44 -1.82 -1.02", "H 3.97 -2.23 -1.59", "Al 0.01 -0.11 -3.37", "Al 2.72 -1.66 -3.57", "H -0.12 2.84 -1.02", "H 0.23 -3.19 -1.07", "H 2.54 1.40 -1.06", "H -2.39 -1.49 -1.10", "O 5.19 -3.11 -1.80", "H -3.02 2.31 -1.41", "N 4.50 -1.64 -4.16", "O 0.41 3.14 -1.81", "O -3.08 1.43 -1.83", "N 1.81 -3.22 -4.10", "O -0.16 -3.68 -1.82", "N -0.89 1.45 -4.05", "N 1.79 -0.11 -4.06", "H 3.35 -4.73 -1.21", "N -0.87 -1.65 -4.06", "O -5.11 0.03 -1.79", "O 3.09 1.59 -1.82", "H 6.01 -2.90 -1.32", "O -2.95 -1.88 -1.78", "H -4.65 -0.75 -1.43"]}, "run_times": ["the ground state of a slab in VASP, in PBEsol and then r²SCAN and then HSE06, with its answer to a field (137 atoms): 819 s on 16 vCPUs (AMD EPYC).", "a core hole of a slab in VASP, in PBEsol and then r²SCAN and then HSE06, 5 runs (137 atoms): 407 to 679 s each on 16 vCPUs (AMD EPYC)."]}